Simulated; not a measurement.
{"material": "amorphous SiO₂/largely crystalline HfO₂ with an oxide layer of 50% Sc and 50% Y", "family": "dipole layers between amorphous silica and largely crystalline hafnia", "design": {"dopant": "Y", "codopant": "Sc", "share": 50}, "added_cations_1e14_per_cm2": {"Sc": 3.63, "Y": 3.63}, "method": "Learned potentials made this structure. NEP89 quenched the two films, and PET-MAD relaxed them, and then, with every mass set to 25 u, melted the middle of the stack at 5000 K, held it at 3200 K for 4.5 ps, cooled it to 1400 K in 9 ps and then to 100 K, and relaxed it. r²SCAN at 500 eV (PAW, Γ point, dipole correction) then relaxed it for up to 12 steps, towards 0.12 eV/Å. Atoms tagged 0 stayed where the potentials put them, and those tagged 2 moved as one body. The undoped stacks' and crystalline oxides' values were calculated beforehand in the DFT code, with the same PAW files. A threshold shift is the vacuum step of a blank, which is the same stack with a layer of HfO₂, less this stack's.", "check_against_measurements": "This method missed its check: for six elements, differences between mean shifts were 0.32 V off, where 0.25 was allowed and predicting no change gives 0.44. That supports a large change's direction, and not its size. The other quantities are unchecked. Measured with Sc alone, in other stacks: −0.05 V for a whole film of its oxide, with fixed charge taken out (Adachi et al., ECS Transactions 11(4), 157, 2007). Measured with Y alone, in other stacks: −0.14 V for 0.1 nm of its oxide, and −0.22 V for 0.7 nm (Zheng et al., IEEE Transactions on Electron Devices, 2022).", "limits": "There is no silicon channel, gate metal or fixed charge, and the layer was put at the interface by hand. The potentials have no explicit long-range electrostatics. PET-MAD's energies favour large dipoles more than r²SCAN's do, so it probably exaggerates differences between layers. The slab's free faces can set its gap. The melt's height is fixed by an assumed volume for each oxide, which the added thickness mostly repeats.", "note": "This is one small glass. Its step scatters from glass to glass by 0.6 to 1.2 V, depending on the layer, so only the mean of many is a prediction. A state's shares are as the DFT code divides it among the atoms, and another division would give other shares.", "zero_of_the_shifts": "The blank only adds HfO₂ to HfO₂, which should shift nothing, yet its vacuum step lies 0.26 ± 0.05 V from that of the stack with no layer, for an unknown cause. So the zero of these shifts is unsure by about that much, and those from the blank were mostly more negative than the measured ones.", "threshold_shift_of_all_cells_V": {"mean": -0.287, "standard_error": 0.081, "cells": 128, "mean_from_the_stack_with_no_layer": -0.023}, "r2SCAN": {"vacuum_step_hafnia_less_silica_eV": -1.217, "slab_gap_eV": 4.178, "highest_filled_state_shares": {"O": 0.96, "Si": 0.0, "Hf": 0.04, "Y": 0.0, "Sc": 0.0}, "lowest_empty_state_shares": {"O": 0.33, "Si": 0.0, "Hf": 0.33, "Y": 0.01, "Sc": 0.33}, "threshold_shift_V": 0.162, "largest_force_left_eV_per_angstrom": 0.085, "dopants": {"Sc": {"effective_coordination_number": 4.68, "oxygen_bond_angstrom": 2.087, "share_of_its_oxygens_on_Si": 0.47, "share_of_its_oxygens_on_Hf": 0.53}, "Y": {"effective_coordination_number": 5.07, "oxygen_bond_angstrom": 2.26, "share_of_its_oxygens_on_Si": 0.28, "share_of_its_oxygens_on_Hf": 0.78}}, "Si_O_Si_bridges": 43, "oxygens_on_one_Si": 10, "O_O_bonds": 0}, "structure_from_the_learned_potentials": {"cell_angstrom": [10.5, 10.5, 29.0], "elements": "O Si O O O Si Si Si Si O O Si O O Si O O Si O O O Si O O O O O Si Si Si O O O O O Si O Si O Si O O O Si Si O O O Si Si O O Si O Si O O O O O O Si O O Si O O O O O O Si Hf O O Hf O Hf O Hf O O Hf O Hf O O O O O Hf Hf Hf O O Hf O O O Hf O Hf O Hf O O O O Hf Hf Hf Hf O Hf O O O Hf O O O O O Hf O Hf O O O O Hf O O O O Hf O O O O O Hf O O Y O O Sc Y O O O O O Y Y Sc O O O O Sc O Sc", "tags": "00010110100001111010110111100011010001011100000110011110100001100101011122221121112222111111222122112222111122111222211221212211111221112122221111111111111111111111", "positions_angstrom": [[9.705, 2.914, 5.297], [5.353, 4.503, 6.708], [2.316, 9.972, 5.822], [6.244, 3.647, 10.634], [0.91, 6.389, 7.638], [9.52, 6.61, 11.874], [5.532, 1.174, 13.932], [0.956, 6.766, 6.038], [3.532, 6.044, 13.672], [6.154, 0.969, 7.903], [7.594, 1.298, 5.735], [10.492, 2.656, 8.447], [0.578, 3.699, 7.352], [7.492, 8.699, 10.093], [5.026, 2.66, 11.093], [1.686, 7.408, 9.921], [1.417, 9.863, 10.523], [9.18, 1.547, 6.074], [5.262, 9.928, 9.985], [6.654, 5.392, 6.328], [1.281, 3.4, 11.654], [1.537, 8.355, 11.196], [1.204, 1.643, 8.825], [9.202, 10.153, 12.549], [6.195, 9.208, 12.387], [5.46, 1.849, 12.424], [9.778, 4.972, 12.032], [7.882, 5.614, 7.334], [3.874, 9.891, 6.358], [2.011, 6.292, 8.823], [0.286, 7.653, 12.016], [6.423, 6.237, 10.01], [5.508, 2.968, 6.191], [2.556, 5.681, 12.389], [10.183, 0.298, 5.724], [0.75, 9.684, 6.287], [4.953, 0.424, 5.656], [7.702, 7.2, 9.608], [9.308, 1.839, 7.672], [2.46, 4.471, 11.298], [9.741, 0.42, 9.964], [3.811, 3.629, 11.486], [0.666, 5.363, 5.215], [6.073, 1.426, 6.338], [3.725, 6.947, 6.521], [9.153, 5.271, 6.489], [5.13, 4.514, 8.329], [2.227, 4.954, 9.744], [10.184, 3.549, 11.342], [10.303, 4.247, 6.031], [4.221, 5.457, 6.063], [9.981, 3.492, 9.734], [0.694, 0.115, 9.28], [7.398, 0.653, 10.963], [6.324, 4.714, 9.428], [3.804, 10.355, 7.922], [9.409, 2.236, 11.923], [2.442, 7.147, 5.585], [4.506, 8.368, 6.284], [0.769, 9.697, 7.92], [0.193, 8.203, 5.821], [6.574, 9.75, 10.898], [6.924, 0.461, 14.422], [7.91, 7.113, 7.984], [4.909, 0.551, 8.872], [2.808, 8.567, 12.162], [7.689, 4.542, 8.555], [4.505, 1.816, 9.807], [3.37, 6.848, 8.117], [4.189, 0.213, 13.996], [9.05, 6.682, 10.316], [8.981, 0.731, 11.376], [0.886, 6.538, 23.346], [0.877, 2.536, 21.778], [0.885, 5.061, 21.962], [4.384, 1.284, 23.359], [5.446, 2.421, 15.011], [10.204, 3.719, 15.724], [2.635, 5.388, 23.778], [0.602, 2.246, 19.639], [2.763, 5.172, 16.843], [8.426, 8.878, 17.815], [6.133, 3.947, 22.252], [6.136, 0.136, 23.785], [0.882, 1.281, 23.358], [7.882, 10.315, 21.964], [4.697, 3.455, 18.075], [3.138, 1.882, 16.26], [2.584, 9.064, 20.156], [0.35, 6.103, 19.364], [4.058, 3.744, 16.102], [4.619, 2.282, 19.725], [7.884, 6.537, 23.349], [4.38, 7.785, 21.771], [0.884, 10.316, 21.957], [9.44, 5.044, 18.512], [2.632, 2.578, 23.733], [7.879, 2.538, 21.773], [3.771, 0.779, 18.922], [7.896, 9.906, 19.418], [6.136, 7.827, 23.726], [7.883, 1.286, 23.357], [4.385, 10.312, 21.97], [2.634, 3.946, 22.257], [9.567, 3.72, 20.12], [1.498, 10.402, 15.702], [2.525, 3.425, 19.991], [6.251, 3.839, 20.079], [6.133, 9.199, 22.254], [9.633, 9.202, 22.243], [2.718, 0.188, 17.363], [6.182, 5.016, 18.292], [4.049, 4.646, 14.306], [4.384, 6.532, 23.354], [2.627, 7.83, 23.724], [9.626, 2.582, 23.735], [7.879, 7.787, 21.764], [0.913, 8.046, 19.564], [2.959, 7.161, 14.736], [9.635, 5.392, 23.776], [4.383, 5.061, 21.963], [6.315, 1.198, 19.949], [9.634, 7.833, 23.714], [4.338, 8.196, 19.426], [4.38, 2.534, 21.773], [2.632, 9.198, 22.249], [4.96, 6.742, 13.22], [0.47, 3.626, 17.964], [2.643, 6.899, 18.864], [6.132, 9.046, 19.989], [8.61, 7.392, 16.509], [9.635, 0.138, 23.774], [6.134, 5.386, 23.777], [9.671, 9.026, 20.103], [3.765, 8.867, 17.48], [7.854, 2.402, 19.611], [2.629, 0.136, 23.777], [5.144, 6.469, 18.987], [7.883, 5.065, 21.961], [0.886, 7.787, 21.76], [6.131, 2.578, 23.728], [9.632, 3.949, 22.258], [7.106, 7.276, 15.319], [7.872, 0.897, 17.955], [2.106, 1.368, 14.363], [9.293, 8.874, 15.308], [9.902, 5.702, 16.584], [2.114, 4.978, 18.705], [7.465, 2.162, 16.059], [1.201, 3.295, 14.624], [5.844, 4.846, 16.294], [8.337, 3.973, 14.94], [8.377, 7.022, 12.948], [1.069, 0.78, 18.354], [6.671, 5.494, 14.275], [10.027, 10.322, 16.822], [2.53, 7.367, 16.752], [9.419, 1.152, 19.939], [7.862, 6.241, 18.208], [0.924, 8.482, 17.569], [9.64, 1.834, 15.988], [8.073, 9.042, 13.71], [7.906, 3.61, 17.946], [4.36, 8.719, 13.227]]}, "structure_after_r2SCAN": {"cell_angstrom": [10.5, 10.5, 29.0], "elements": "O Si O O O Si Si Si Si O O Si O O Si O O Si O O O Si O O O O O Si Si Si O O O O O Si O Si O Si O O O Si Si O O O Si Si O O Si O Si O O O O O O Si O O Si O O O O O O Si Hf O O Hf O Hf O Hf O O Hf O Hf O O O O O Hf Hf Hf O O Hf O O O Hf O Hf O Hf O O O O Hf Hf Hf Hf O Hf O O O Hf O O O O O Hf O Hf O O O O Hf O O O O Hf O O O O O Hf O O Y O O Sc Y O O O O O Y Y Sc O O O O Sc O Sc", "tags": "00010110100001111010110111100011010001011100000110011110100001100101011122221121112222111111222122112222111122111222211221212211111221112122221111111111111111111111", "positions_angstrom": [[9.705, 2.914, 5.297], [5.353, 4.503, 6.708], [2.316, 9.972, 5.822], [6.254, 3.621, 10.615], [0.91, 6.389, 7.638], [9.564, 6.598, 11.815], [5.489, 1.139, 13.84], [0.956, 6.766, 6.038], [3.566, 6.046, 13.426], [6.154, 0.969, 7.903], [7.594, 1.298, 5.735], [10.492, 2.656, 8.447], [0.578, 3.699, 7.352], [7.495, 8.691, 10.09], [5.005, 2.656, 11.028], [1.676, 7.398, 9.916], [1.37, 9.869, 10.514], [9.18, 1.547, 6.074], [5.246, 9.926, 9.977], [6.654, 5.392, 6.328], [1.303, 3.328, 11.553], [1.53, 8.364, 11.172], [1.204, 1.643, 8.825], [9.184, 10.137, 12.447], [6.182, 9.195, 12.352], [5.363, 1.782, 12.328], [9.858, 4.97, 11.983], [7.882, 5.614, 7.334], [3.874, 9.891, 6.358], [2.011, 6.292, 8.823], [0.298, 7.656, 12.013], [6.454, 6.221, 10.027], [5.508, 2.968, 6.191], [2.506, 5.71, 12.215], [10.183, 0.298, 5.724], [0.75, 9.684, 6.287], [4.953, 0.424, 5.656], [7.72, 7.195, 9.603], [9.308, 1.839, 7.672], [2.442, 4.441, 11.196], [9.707, 0.44, 9.899], [3.819, 3.662, 11.399], [0.666, 5.363, 5.215], [6.073, 1.426, 6.338], [3.725, 6.947, 6.521], [9.153, 5.271, 6.489], [5.13, 4.514, 8.329], [2.191, 4.909, 9.654], [10.196, 3.527, 11.307], [10.303, 4.247, 6.031], [4.221, 5.457, 6.063], [9.954, 3.5, 9.709], [0.674, 0.122, 9.262], [7.364, 0.665, 10.916], [6.329, 4.708, 9.424], [3.804, 10.355, 7.922], [9.402, 2.228, 11.885], [2.442, 7.147, 5.585], [4.506, 8.368, 6.284], [0.769, 9.697, 7.92], [0.193, 8.203, 5.821], [6.562, 9.743, 10.875], [6.903, 0.464, 14.291], [7.91, 7.113, 7.984], [4.909, 0.551, 8.872], [2.82, 8.609, 12.094], [7.689, 4.542, 8.555], [4.464, 1.83, 9.748], [3.37, 6.848, 8.117], [4.162, 0.175, 13.951], [9.095, 6.683, 10.263], [8.951, 0.735, 11.312], [0.819, 6.556, 23.015], [0.811, 2.554, 21.447], [0.819, 5.079, 21.631], [4.317, 1.302, 23.028], [5.416, 2.417, 14.87], [10.221, 3.768, 15.437], [2.568, 5.406, 23.447], [0.567, 2.281, 19.321], [2.649, 5.25, 16.473], [8.341, 8.994, 17.515], [6.066, 3.965, 21.921], [6.069, 0.154, 23.454], [0.815, 1.299, 23.027], [7.815, 10.333, 21.633], [4.495, 3.694, 17.851], [3.066, 1.991, 15.945], [2.498, 9.107, 19.817], [0.357, 6.078, 19.087], [4.032, 3.813, 15.828], [4.565, 2.379, 19.407], [7.817, 6.555, 23.018], [4.314, 7.803, 21.44], [0.817, 10.334, 21.626], [9.44, 5.071, 18.2], [2.566, 2.596, 23.402], [7.812, 2.555, 21.442], [3.843, 0.832, 18.565], [7.824, 9.983, 19.129], [6.069, 7.845, 23.395], [7.816, 1.304, 23.026], [4.318, 10.33, 21.638], [2.567, 3.964, 21.926], [9.523, 3.74, 19.796], [1.475, 10.431, 15.432], [2.458, 3.422, 19.695], [6.199, 3.903, 19.742], [6.067, 9.217, 21.923], [9.566, 9.22, 21.912], [2.74, 0.304, 17.028], [6.165, 5.122, 17.984], [3.989, 4.621, 14.031], [4.318, 6.55, 23.022], [2.561, 7.848, 23.392], [9.559, 2.6, 23.404], [7.813, 7.805, 21.433], [0.838, 8.038, 19.259], [3.079, 7.228, 14.476], [9.568, 5.41, 23.445], [4.316, 5.079, 21.632], [6.258, 1.279, 19.661], [9.567, 7.85, 23.382], [4.269, 8.293, 19.075], [4.314, 2.551, 21.442], [2.566, 9.216, 21.918], [4.995, 6.702, 12.958], [0.464, 3.647, 17.648], [2.606, 6.945, 18.532], [6.054, 9.12, 19.674], [8.675, 7.482, 16.297], [9.568, 0.156, 23.443], [6.067, 5.404, 23.446], [9.614, 9.056, 19.777], [3.65, 8.923, 17.139], [7.806, 2.455, 19.285], [2.562, 0.153, 23.446], [5.127, 6.608, 18.582], [7.816, 5.082, 21.63], [0.819, 7.804, 21.429], [6.064, 2.596, 23.396], [9.565, 3.967, 21.926], [7.138, 7.41, 15.114], [7.784, 0.994, 17.662], [2.051, 1.394, 14.058], [9.346, 8.929, 15.077], [9.903, 5.739, 16.29], [2.147, 4.993, 18.367], [7.477, 2.247, 15.792], [1.182, 3.32, 14.313], [5.841, 4.892, 16.002], [8.35, 4.029, 14.658], [8.373, 6.974, 12.842], [1.096, 0.803, 18.061], [6.784, 5.605, 14.022], [10.012, 10.395, 16.58], [2.412, 7.404, 16.46], [9.376, 1.181, 19.582], [7.885, 6.306, 17.948], [0.699, 8.359, 17.244], [9.648, 1.893, 15.725], [8.012, 9.054, 13.614], [7.868, 3.69, 17.639], [4.331, 8.679, 13.217]]}, "run_times": ["melt and quench of 2 cells with the learned potential PET-MAD, 64 runs (164 atoms): 2,066 to 5,312 s each on 4 vCPUs (AMD EPYC, Intel Xeon).", "r²SCAN relaxation, 128 runs (164 atoms): 88 to 698 s each on 16 vCPUs (AMD EPYC, Intel Xeon).", "HSE06 single point, 4 runs (164 atoms): 453 to 908 s each on 16 vCPUs (AMD EPYC, Intel Xeon)."]}